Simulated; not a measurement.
{"formula": "EuZn2P2", "space_group": "P-3m1", "property": "electric field gradients and quadrupole couplings", "method": {"name": "r²SCAN", "program": "dft", "known_error": "In our tests on 74 crystals, none a known magnet or with a U, 83 quadrupole couplings lay typically 10% from the measured ones, but small ones can be far off, and in four salts with nearly degenerate d orbitals Fe's Mössbauer splittings were mostly 1.6 to 3 times too large."}, "notes": ["The gradients are for atoms at rest. Vzz is the tensor's principal value of largest size. A coupling is the size of eQVzz/h, for the isotope's tabulated quadrupole moment Q (Stone, IAEA, INDC(NDS)-0833, 2021).", "Spin–orbit coupling is left out, which can move the gradients at and beside Eu. In our tests it moved some heavy elements' by next to nothing, and Bi's in Bi₂Se₃ by over half.", "We haven't compared a gradient at Eu with measurement, so the known error doesn't cover it.", "The gradients are those of the magnetic state, whose order, uneven filling of the orbitals or slight distortion can give a site a gradient or an asymmetry that the structure's symmetry forbids. Where it makes a site's atoms differ, the largest is given. An NQR line leaves out the hyperfine field of that order, which would split it.", "The remaining notes are on the crystal's structure and ground state.", "r²SCAN can make the volume of a compound of divalent Eu 5% too small.", "r²SCAN can choose the wrong magnetic order in a metal."], "caution": "Some of these results are doubtful; see the notes after them.", "values": {"sites": {"Eu": {"Vzz_1e21_V_per_m2": -0.95, "asymmetry": 0.0, "isotope": "151Eu", "quadrupole_coupling_size_MHz": 20.7, "highest_NQR_line_MHz": 6.21}, "Zn": {"Vzz_1e21_V_per_m2": 1.02, "asymmetry": 0.0, "Vzz_axis": "along c (towards a neighbouring P)", "isotope": "67Zn", "quadrupole_coupling_size_MHz": 3.01, "highest_NQR_line_MHz": 0.903}, "P": {"Vzz_1e21_V_per_m2": -1.18, "asymmetry": 0.0}}}, "structure": {"cell": {"a": 4.059, "c": 6.89}, "sites": [["Eu", "1a", 0, 0, 0], ["Zn", "2d", "1/3", "2/3", 0.3666], ["P", "2d", "1/3", "2/3", 0.7306]], "relaxed_in": "r²SCAN", "starting_structure": "a calculated one from the Materials Project"}, "ground_state": {"method": "r²SCAN", "program": "dft", "energy_above_hull_meV_per_atom": 0, "magnetic_order": "ferromagnetic", "kind_of_order_is_decided_in_this_method": false}, "notes_on_the_results": {"notes": ["At Eu and P, a coarser mesh of k-points may change the gradient by up to a quarter, or by 0.04 × 10²¹ V/m² where it is small.", "The remaining notes are on the crystal's structure and ground state.", "The magnetic order is undecided, since the lowest states are too close to rank with confidence.", "r²SCAN puts europium's filled 4f states too high, which often closes a gap, and then makes its magnetic order unreliable. In that functional the crystal's electrons nearly fill whole bands, so the real one may well be a semiconductor."]}, "run_times": {"this_property": ["r²SCAN single point with electric field gradients, 2 runs (5 atoms, spin-polarised): 20 s (2,187 k-points) and 41 s (4,356 k-points) on 16 vCPUs (AMD EPYC)."]}}